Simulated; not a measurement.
{"formula": "TaRh8", "space_group": "I4/mmm", "property": "optical response and colour of a metal", "method": {"name": "r²SCAN", "program": "dft", "known_error": "In our tests on 21 metals, its reflectance near 633 nm missed the measured one by 4 percentage points in the median, but by 19 to 28 in copper, TiN and AuAl₂, and in an earlier test by 38 in VN."}, "notes": ["The spectrum is that of independent particles, without local fields or spin–orbit coupling. The free electrons' damping isn't calculated, but taken as 0.1 eV. The transitions between bands are smeared by 0.1 eV, and their lifetimes, which would smooth peaks and dips, are left out.", "A reflectance is a flat surface's at normal incidence, and the colour is that of its mirror reflection in daylight. They and ε are means over polarisations. The film is free-standing and has that mean ε, and the sunlight is AM1.5G. The sphere is far smaller than the wavelength, and a value for a range is a mean over photon energy. The dip is the lowest clear local minimum from 390 to 750 nm, and its place is only rough.", "The lowest plasmon is taken as the first energy at which ε₁ rises through zero with an ε₂ under 2, or under 5 if that zero is sharp. The strongest peak of energy loss can lie far higher. Over 8 eV ε₁ often grazes zero, so the plasmon can be many eV wide, and another zero could have counted. Its energy hasn't been tested against measurement."], "structure": {"cell": {"a": 8.142, "c": 3.827}, "sites": [["Ta", "2a", 0, 0, 0], ["Rh", "8h", 0.3355, 0.3355, 0], ["Rh", "8i", 0.3331, 0, 0]], "relaxed_in": "r²SCAN", "starting_structure": "a calculated one from the Open Quantum Materials Database"}, "values": {"unscreened_plasma_energy_of_free_electrons_eV": 5.13, "least_unscreened_plasma_energy_over_polarisations_eV": 4.92, "polarisation_of_plasmon_and_onset": "along c", "lowest_plasmon_eV": 9.87, "interband_onset_eV": null, "reflectance_percent": {"450 nm": 64, "550 nm": 64, "633 nm": 73, "650 nm": 74}, "permittivity_at_633_nm": {"ε1": -18, "ε2": 26}, "dip_in_reflectance": {"wavelength_nm": 530, "reflectance_percent": 63}, "interband_ε2": {"0.5 eV": 210, "0.75 eV": 107, "1 eV": 65, "1.25 eV": 52, "1.5 eV": 44, "2 eV": 25, "3 eV": 27, "5 eV": 6.1}, "plasmonic_quality_−ε1/ε2_at_633_nm": 0.71, "colour_CIELAB": {"L*": 85, "a*": 4, "b*": 1, "C*": 5}, "sunlight_absorbed_by_an_opaque_piece_percent": 25, "daylight_through_a_10_nm_film_percent": 15, "width_of_hyperbolic_range_eV": 0.0, "absorption_of_a_small_sphere_in_water_um2_per_um3": {"400 to 700 nm": 9.0, "700 to 1350 nm": 2.1}, "mean_interband_ε2_from_800_to_2500_nm": 84}, "ground_state": {"method": "r²SCAN", "program": "dft", "energy_above_hull_meV_per_atom": 22, "magnetic_order": "none"}, "notes_on_the_results": {"notes": ["The free electrons' plasma energy is 5.13 eV (4.9 across c and 5.5 along c). The plasmon is given for light polarised along c, where the crystal conducts best. With the transitions between bands, the lowest plasmon lies at 9.87 eV, where that polarisation's ε₁ rises through zero and ε₂, with the free electrons' part, is 1.5.", "For light polarised along c, the ε₂ of the transitions between bands is already over 1 at 0.3 eV, the lowest energy that is looked at, so no onset is given. A clear window, in which it stays under 1 just above the plasmon, is looked for only where the plasmon lies under 5 eV.", "At 633 nm, depending on the polarisation, it reflects 71% across c and 77% along c, a contrast of 6 points.", "The absorption of a small sphere of it in water has no strong, clear peak between 0.5 and 5 eV, but rises to 61 μm² per μm³ by 5 eV. The sphere's plasmon needs ε₁ near −3.5 and a small ε₂."]}, "run_times": {"this_property": ["r²SCAN single point with independent-particle optics (9 atoms, 648 k-points, 164 bands, k·p interpolation between the k-points): 2.9 min on 4 vCPUs (AMD EPYC)."]}}